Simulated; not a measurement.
{"formula": "SrVF7", "space_group": "P2_1/m", "property": "refractive index and optical absorption", "method": {"name": "r²SCAN by independent particles, moved to HSE06's gap, without excitons, local fields, phonons or spin–orbit coupling", "program": "dft", "known_error": "In our tests on 54 crystals with direct gaps over 1.2 eV, it missed the refractive index measured below the gap by 3% on average, while Abbe numbers were about a quarter too high, and absorption near the edge was often only half the measured."}, "notes": ["The onsets share the error of HSE06's gap. We have no test on such crystals, and in our tests on other compounds of early transition metals HSE06 was usually wider than the measured gap, mostly an edge of absorption, by 0.4 to 1.0 eV.", "The remaining notes are on the crystal's structure and ground state.", "The gap of a halide in r²SCAN is typically 25 to 35% too narrow, by our tests."], "values": {"refractive_index_at_long_wavelengths": 1.73, "electronic_permittivity": 2.98, "refractive_index_at_589_nm": 1.76, "refractive_index_at_589_nm_by_polarisation": {"at 15° from a": 1.76, "along b": 1.76, "at 10° from c": 1.77}, "birefringence_at_long_wavelengths": 0.013, "birefringence_at_589_nm": 0.015, "abbe_number": 28, "onset_of_direct_absorption_at_1_per_μm_eV": 4.35, "onset_above_band_gap_eV": 0.12, "onset_of_direct_absorption_at_10_per_μm_eV": 4.99, "direct_absorption_at_589_nm_per_μm": 0, "efficiency_of_an_ideal_solar_cell_0.5_μm_thick_by_direct_absorption_percent": 0.0}, "structure": {"cell": {"a": 4.751, "b": 7.094, "c": 6.562, "beta": 94.73}, "sites": [["Sr", "2e", 0.0328, 0.25, 0.3232], ["V", "2e", 0.458, 0.25, 0.7851], ["F", "2e", 0.1748, 0.25, 0.9499], ["F", "2e", 0.5633, 0.25, 0.51], ["F", "2e", 0.6407, 0.25, 0.0483], ["F", "4f", 0.1886, 0.0777, 0.6483], ["F", "4f", 0.3367, 0.5409, 0.2143]], "relaxed_in": "r²SCAN", "starting_structure": "a guess, made by putting other elements into another crystal's structure, and relaxing or resizing it with learned potentials"}, "ground_state": {"method": "r²SCAN", "program": "dft", "energy_above_hull_meV_per_atom": 60, "magnetic_order": "none"}, "notes_on_the_results": {"notes": ["Every transition is moved up by 1.58 eV, which makes the least direct gap 4.26 eV, as in HSE06. The band gap in HSE06 is 4.23 eV, and without phonons nothing is absorbed between the two.", "The transition across r²SCAN's least direct gap, at Γ, is forbidden or nearly so: its Kane energy 2|p|²/m is under 0.01 eV. No transition at that point up to 3.0 eV higher has a mean Kane energy of 1 eV.", "Some polarisation reaches 1 per μm at 4.32 eV, and at 4.44 eV all of them do, a spread of 0.13 eV. The first polarisation lies along b and the last at 34° from a, 90° apart.", "Up to 11 eV, the mean ε₂, smoothed by 0.1 eV, has 6 peaks, of which the lowest in energy and the most prominent are 1.6 at 5.1 eV, 4.0 at 6.1 eV, 3.6 at 8.0 eV and 4.2 at 9.1 eV."]}, "run_times": {"this_property": ["HSE06 single point with band energies (18 atoms, 40 k-points, bands at 5 k-points): 32 s on 16 vCPUs (Intel Xeon).", "r²SCAN single point with independent-particle optics (18 atoms, 72 k-points, 142 bands, k·p interpolation between the k-points): 63 s on 4 vCPUs (Intel Xeon).", "r²SCAN single point with independent-particle optics (18 atoms, 72 k-points, 1 k-point for the optics, 48 empty bands): 30 s on 4 vCPUs (Intel Xeon).", "Together these used 15 vCPU-minutes."]}}